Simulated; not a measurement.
{"formula": "Sc6Au5In", "space_group": "Immm", "property": "optical response and colour of a metal", "method": {"name": "r²SCAN", "program": "dft", "known_error": "In our tests on 21 metals, its reflectance near 633 nm missed the measured one by 4 percentage points in the median, but by 19 to 28 in copper, TiN and AuAl₂, and in an earlier test by 38 in VN."}, "notes": ["The spectrum is that of independent particles, without local fields or spin–orbit coupling. The free electrons' damping isn't calculated, but taken as 0.1 eV. The transitions between bands are smeared by 0.1 eV, and their lifetimes, which would smooth peaks and dips, are left out.", "A reflectance is a flat surface's at normal incidence, and the colour is that of its mirror reflection in daylight. They and ε are means over polarisations. The film is free-standing and has that mean ε, and the sunlight is AM1.5G. The sphere is far smaller than the wavelength, and a value for a range is a mean over photon energy.", "r²SCAN puts the filled d bands of Au too high, so any transitions from them begin too low, in a true metal by some tenths of an eV.", "The lowest plasmon is taken as the first energy at which ε₁ rises through zero with an ε₂ under 2, or under 5 if that zero is sharp. The strongest peak of energy loss can lie far higher. Over 8 eV ε₁ often grazes zero, so the plasmon can be many eV wide, and another zero could have counted. Its energy hasn't been tested against measurement."], "values": {"unscreened_plasma_energy_of_free_electrons_eV": 4.11, "least_unscreened_plasma_energy_over_polarisations_eV": 3.94, "polarisation_of_plasmon_and_onset": "none, as they are those of the mean ε", "lowest_plasmon_eV": 12.05, "interband_onset_eV": null, "reflectance_percent": {"450 nm": 37, "550 nm": 34, "633 nm": 42, "650 nm": 43}, "permittivity_at_633_nm": {"ε1": -0.57, "ε2": 9.2}, "interband_ε2": {"0.5 eV": 74, "0.75 eV": 28, "1 eV": 14, "1.25 eV": 9.9, "1.5 eV": 9.4, "2 eV": 8.8, "3 eV": 9.2, "5 eV": 8.4}, "plasmonic_quality_−ε1/ε2_at_633_nm": 0.06, "colour_CIELAB": {"L*": 67, "a*": 7, "b*": 0, "C*": 7}, "sunlight_absorbed_by_an_opaque_piece_percent": 45, "daylight_through_a_10_nm_film_percent": 46, "width_of_hyperbolic_range_eV": 0.0, "absorption_of_a_small_sphere_in_water_um2_per_um3": {"400 to 700 nm": 21, "700 to 1350 nm": 11}, "mean_interband_ε2_from_800_to_2500_nm": 22}, "structure": {"cell": {"a": 4.801, "b": 6.846, "c": 14.488}, "sites": [["Sc", "4g", 0, 0.2352, 0], ["Sc", "8l", 0, 0.2558, 0.3283], ["Au", "2b", 0, 0.5, 0.5], ["Au", "4i", 0, 0, 0.1684], ["Au", "4j", 0.5, 0, 0.3477], ["In", "2c", 0.5, 0.5, 0]], "relaxed_in": "r²SCAN", "starting_structure": "a calculated one from the Alexandria database"}, "ground_state": {"method": "r²SCAN", "program": "dft", "energy_above_hull_meV_per_atom": 14, "magnetic_order": "none"}, "notes_on_the_results": {"notes": ["The free electrons' plasma energy is 4.11 eV (4.3 along a, 4.1 along b and 3.9 along c). The mean ε₁ first rises through zero at 2.06 eV, but with an ε₂ of 8.7 that is too damped to count as a plasmon. The lowest zero that is sharp, or has little loss, is the plasmon at 12.05 eV.", "Up to 8 eV, the mean ε₂ of the transitions between bands has a local peak of 12 at 5.6 eV. It is already over 1 at 0.3 eV, the lowest energy that is looked at, so no onset is given. A clear window, in which it stays under 1 just above the plasmon, is looked for only where the plasmon lies under 5 eV.", "Between 0.5 and 5 eV, a small sphere of it in water absorbs with its most prominent peak at 2.12 eV, where its cross-section for each volume is 22 μm² per μm³ and ε is 0.21 + 8.3i for the polarisation that absorbs most. By 5 eV that cross-section has risen further, to 38. The sphere's plasmon needs ε₁ near −3.5 and a small ε₂.", "From 5.55 eV to 5.66 eV, ε₁ is negative for one polarisation and positive for another, and that is the widest of several such stretches. But to count as hyperbolic it has to be larger in size than ε₂ in both, and no such range is 0.05 eV wide. Within that stretch it comes nearest at 5.62 eV, where ε is −0.60 + 12i along a, −0.03 + 13i along b and 0.54 + 12i along c."]}, "run_times": {"this_property": ["r²SCAN single point with independent-particle optics (12 atoms, 243 k-points, 188 bands, k·p interpolation between the k-points): 2.5 min on 4 vCPUs (AMD EPYC)."]}}